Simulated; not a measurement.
{"formula": "Ag2BeSiSe4", "space_group": "I-4", "property": "point defect", "of": {"defect": "Al on Be's site"}, "method": {"name": "DD-RSH-CAM supercell at one k-point, with the atoms held where r²SCAN left them after a search in PBEsol, and corrected for its size", "program": "VASP 6.6.1, with our DFT code for the band gap and the permittivities, and pydefect 0.10.1 for the correction", "known_error": "Seventeen donors' levels were 0.19 eV from measured ones on average, but the six deeper than 0.1 eV were 0.4 off and the worst 1.7."}, "notes": ["Charges from +1 to −1 were calculated, in a supercell of 48 atoms whose images lie 10.7 Å apart. There, at one mean-value k-point, away from Γ, VASP relaxed ten defect structures with PBEsol, and then, with r²SCAN, the best at each charge that the defect held. A relaxation stops, often at its first step in the second functional, once it is predicted to gain under 4 meV more in the first or 8 meV in the second, and that gain is counted. One that runs out of steps may have up to 50 meV left. The size correction (after Kumagai and Oba) uses a static permittivity of 8.9 to 9.6 by axis.", "VASP then ran DD-RSH-CAM on four of the defect's structures and on the perfect cell, with the atoms held. Those are the states that were stable in r²SCAN or might become so, and the hybrid hasn't tested any other charge. The valence-band top is the perfect cell's highest level, moved by r²SCAN's step from its k-point to the true top, and the gap of 2.9 eV is DD-RSH-CAM's by our DFT code. DD-RSH-CAM's share of exact exchange falls from 100% at short range to 14% at long range, which is the inverse of the crystal's electronic permittivity, and is half way between at 0.4 Å.", "Only the nearest neighbours are listed, so longer bonds may be left out.", "A shallow level's depth isn't the hybrid's own, since the model takes its mass and permittivity from the study in r²SCAN.", "The remaining notes are on the crystal's structure and ground state.", "r²SCAN puts Cu's and Ag's filled d levels too high, so such a compound's gap is typically 0.6 to 1.1 eV too narrow, and can close."], "caution": "Some of these results are doubtful; see the notes after them.", "values": {"host_band_gap_eV": 2.9, "stable_charges": [1, 0], "transition_levels": [{"charges": "+1/0", "above_valence_band_eV": 2.87, "below_conduction_band_eV": 0.03, "kind": "shallow donor"}]}, "structure": {"cell": {"a": 5.907, "c": 10.243}, "sites": [["Ag", "2a", 0, 0, 0], ["Ag", "2c", 0, 0.5, 0.25], ["Be", "2b", 0, 0, 0.5], ["Si", "2d", 0, 0.5, 0.75], ["Se", "8g", 0.1946, 0.2484, 0.6219]], "relaxed_in": "r²SCAN", "starting_structure": "a calculated one from the Alexandria database"}, "ground_state": {"method": "r²SCAN", "program": "our DFT code", "energy_above_hull_meV_per_atom": 17, "magnetic_order": "none"}, "notes_on_the_results": {"notes": ["As the Fermi level rises through the gap, the defect's charge goes from +1 to 0. (+1/0) is shallow: no deeper state of its electron was found, and a hydrogen-like model with a calculated band mass of 0.18 free-electron masses binds it by roughly 0.029 eV. No negative state was found to be stable in the gap (though the crossing (+1/−1) lies only 0.02 eV inside the conduction band).", "Counting from the valence-band top, the study from r²SCAN's energies, in HSE06's gap of 2.4 eV, has (+1/0) shallow, about 0.029 eV from the conduction-band bottom by a hydrogen-like model.", "At a charge of +1, it has 4 Se at 2.38 Å, where Be had 4 Se at 2.24 Å.", "At a charge of −1 at least one starting structure didn't settle, or rearranged the whole cell, and is left out.", "These further numbers aren't settled. Another state at a charge of 0 isn't counted, since a carrier has a wide orbital, which in so small a cell gains too much by exchange with itself. If it is counted, then by DD-RSH-CAM's own states, at +1, 0 and −1, (+1/0) lies 0.28 eV inside the conduction band. The energy of so spread an electron depends on the cell. At its one k-point, the perfect crystal's lowest empty level lies 0.85 eV above the conduction-band bottom, and the electron gains up to 0.26 eV by exchange with itself."]}, "run_times": {"this_property": ["Our DFT code, r²SCAN DFPT permittivity and Born charges with their ground state (8 atoms, 5×5×5 k-mesh, further k-points of its own for the field's response): 2.0 min on 4 vCPUs (Intel Xeon 6975P-C).", "Our DFT code, RPA@r²SCAN dielectric matrix at one q-point with its ground state (8 atoms, 4 k-points, 745 empty bands, 150 eV screening cutoff): 13 s on 16 vCPUs (AMD EPYC).", "Our DFT code, DD-RSH-CAM single point (8 atoms, 4×4×4 k-mesh): 43 s on 16 vCPUs (AMD EPYC).", "Our DFT code, DD-RSH-CAM's screened stand-in single point with band energies (8 atoms, 4×4×4 k-mesh, bands at 2 k-points): 49 s on 16 vCPUs (AMD EPYC).", "Our DFT code, r²SCAN single point (8 atoms, 4×4×4 k-mesh): 11 s on 4 vCPUs (AMD EPYC).", "Our DFT code, HSE06 single point with band energies (8 atoms, 4×4×4 k-mesh, bands at 2 k-points): 35 s on 16 vCPUs (AMD EPYC).", "Our DFT code, r²SCAN single point with band energies (8 atoms, 5×5×5 k-mesh, bands at 4 k-points): 9 s on 4 vCPUs (AMD EPYC).", "Our DFT code, r²SCAN DFPT Γ-point phonons, permittivity and Born charges with their ground state (8 atoms, 5×5×5 k-mesh, further k-points of its own for the field's response): 58 s on 16 vCPUs (AMD EPYC).", "pydefect, finite-size charge corrections, 14 runs: 2 to 3 s each on 4 vCPUs (AMD EPYC), summing to 30 s.", "Its runs, timed or not, include those on the perfect crystal, and the semilocal search for the defect's structures."]}}